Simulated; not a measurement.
{"formula": "Rb2MnBrCl5", "space_group": "I4mm", "property": "orbital make-up of the electronic states", "method": {"name": "r²SCAN+U+rVV10 (U = 1.7 eV on Mn), with Löwdin's projections of the states", "program": "our DFT code", "known_error": "In our tests on eleven compounds of Cr to Ni, VASP's U, which acts on other orbitals than our DFT code's, gave the d states 1 to 9 points more of the valence edge, in one made the lowest empty state another band's, and moved the d states' centre up by up to 0.4 eV and the anion's p down by up to 0.6 in the five where those were compared, while another choice of orbitals often changes a share by 10 to 60% of itself."}, "notes": ["Our DFT code projects the states on free atoms' orbitals, made orthogonal by Löwdin's method, and our own script averages over energy, so counts and shares are approximate.", "A shell's centre is the mean energy of the middle 80% of its filled states, over all its element's atoms, and its marks are the means around their 10% and 90% points. Its count includes its share of the bonds, so a formally empty shell has one too.", "Energies are from the valence-band top, and states are counted down to −12 eV, or −17 for Rb 4p, Br 4p and Cl 3p. A shell may have gaps between its marks, so its centre is a mean and needn't be a level. Weight in a distant band can pull a mark far out, and the centre too.", "The U lowers the filled states of the shell that it acts on and raises the empty ones, so these figures depend on its size.", "The shares of the highest filled and the lowest empty state are means over any states that are degenerate with them. Those within 0.3 eV can differ, since a flatter band nearby can outweigh that state.", "The rest of the states lies in shells that aren't named, such as most elements' outer s, or in no orbital, as between the atoms. Most metals' empty p shells aren't projected on, so their neighbours' counts and shares take in part of that weight.", "These states are calculated without spin–orbit coupling, which would split Br 4p and Rb 4p.", "The remaining notes are on the crystal's structure and ground state.", "In our tests on five chlorides and bromides, the gap in r²SCAN with a U was up to 1.5 eV too narrow.", "r²SCAN+U+rVV10 can choose the wrong magnetic order, or give one to a crystal that really has none."], "values": {"filled_shells": {"Rb 4p": {"electrons_per_atom": 6.0, "centre_eV": -8.76, "lower_mark_eV": -8.8, "upper_mark_eV": -8.7}, "Mn 3d": {"electrons_per_atom": 5.1, "centre_eV": -4.03, "lower_mark_eV": -4.7, "upper_mark_eV": -2.0}, "Br 4p": {"electrons_per_atom": 5.4, "centre_eV": -1.33, "lower_mark_eV": -3.3, "upper_mark_eV": -0.3}, "Cl 3p": {"electrons_per_atom": 5.5, "centre_eV": -1.82, "lower_mark_eV": -3.6, "upper_mark_eV": -0.6}}, "shares_within_0.3_eV_of_the_valence_band_top_percent": {"Cl 3p": 50, "Br 4p": 49, "the rest": 1}, "shares_within_0.3_eV_of_the_conduction_band_bottom_percent": {"Cl 3p": 46, "Mn 3d": 34, "Br 4p": 18, "the rest": 3}, "shares_of_the_highest_filled_state_percent": {"Br 4p": 51, "Cl 3p": 49}, "shares_of_the_lowest_empty_state_percent": {"Cl 3p": 56, "Mn 3d": 40, "the rest": 4}}, "structure": {"cell": {"a": 7.002, "c": 9.784}, "sites": [["Rb", "4b", 0, 0.5, 0], ["Mn", "2a", 0, 0, 0.2479], ["Br", "2a", 0, 0, 0.4996], ["Cl", "2a", 0, 0, 0.0123], ["Cl", "8c", 0.2316, 0.2316, 0.2504]], "relaxed_in": "r²SCAN+U+rVV10 (U = 1.7 eV on Mn)", "starting_structure": "a calculated one from the Alexandria database"}, "ground_state": {"method": "r²SCAN+U+rVV10", "program": "our DFT code", "energy_above_hull_meV_per_atom": 21, "magnetic_order": "antiferromagnetic"}, "notes_on_the_results": {"notes": ["The highest energy at which Rb 4p holds most of the states is −8.67 eV, and the next band begins 3.90 eV above that."]}, "run_times": {"this_property": ["Our DFT code, r²SCAN+U+rVV10 single point with density of states (18 atoms, 48 k-points, 384-point k-mesh for the density of states, spin-polarised): 82 s on 16 vCPUs (Intel Xeon)."]}}